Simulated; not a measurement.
{"formula": "FePd6Bi", "space_group": "Fm-3m", "property": "Bader charges", "method": {"name": "r²SCAN, with Bader's analysis of the density", "program": "our DFT code", "known_error": "In our tests on over 100 crystals, our DFT code's and VASP's mean charges of an element differed by 0.01 e in the median, and by about 0.3 e at most, in perchlorates, where our DFT code's match a calculation with all the electrons."}, "notes": ["A Bader charge is not an oxidation state: in a salt it's usually smaller, and in an alloy it also counts how the atoms share the space.", "Our own script averages the atoms' charges, and gives any maximum of the density on a bond between two like atoms of a non-metal or metalloid to those atoms.", "Electrons between the atoms, as in an electride, count as an atom's unless the density has a maximum there.", "The values leave out spin–orbit coupling.", "The remaining notes are on the crystal's structure and ground state.", "r²SCAN puts the magnetic metals Cr, Fe and Co too low in energy beside many of their compounds, so one that has been made can seem unstable, most of all where that element is among its competing phases.", "r²SCAN can give a metal moments that are too large, or that the real one lacks, and can choose the wrong order."], "structure": {"cell": {"a": 7.967}, "sites": [["Fe", "4a", 0, 0, 0], ["Pd", "24d", 0, 0.25, 0.25], ["Bi", "4b", 0.5, 0.5, 0.5]], "relaxed_in": "r²SCAN", "starting_structure": "a calculated one, made by putting other elements into a structure from the Materials Project or the Crystallography Open Database and relaxing it with the learned potential PET-OMat"}, "values": {"mean_charges_e": {"Fe": 0.79, "Pd": -0.26, "Bi": 0.79}, "mean_basin_volumes_Å3": {"Fe": 12.0, "Pd": 16.2, "Bi": 17.1}}, "ground_state": {"method": "r²SCAN", "program": "our DFT code", "energy_above_hull_meV_per_atom": 41, "magnetic_order": "antiferromagnetic"}, "run_times": {"this_property": ["Our DFT code, r²SCAN single point with Bader charges (16 atoms, 392 k-points, spin-polarised): 65 s on 16 vCPUs (Intel Xeon)."]}}